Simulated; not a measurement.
{"formula": "Sc4RhPt2Zn", "space_group": "R-3m", "property": "surface energy and work function", "of": {"face": "(1 0 -1 1)", "terminations": ["Zn, with Sc at 0.50 Å beneath it as cut", "Sc, with Pt at 0.49 Å, Sc at 0.99 Å and Rh at 1.47 Å beneath it as cut"]}, "method": {"name": "r²SCAN on a slab", "program": "dft", "known_error": "In our r²SCAN tests, work functions were 0.2 eV too low on average and up to 0.7 (37 faces of 16 crystals), and five elements' mean surface energies within 21% of measurement; compounds' are untested."}, "notes": ["The surface stress is rough: in our test on one face of a metal, it went from 0.8 to 1.9 N/m with the mesh and the thickness.", "The cut breaks 16.9 Sc–Pt (2.81 to 2.85 Å), 14.0 Sc–Sc (3.23 to 3.34 Å), 11.2 Sc–Zn (2.85 to 2.89 Å), 8.4 Pt–Zn (3.27 Å), 5.6 Rh–Pt (3.28 Å) and 5.6 Sc–Rh (2.82 Å) bonds per nm², for the two new faces together.", "The slab's two sides differ, so its energy and stress are their means, and any pair of numbers is in the order of the terminations.", "The slab is bare and stoichiometric. A learned potential (PET-OMat) chose its cut and starting positions, from which r²SCAN relaxed it, with its middle held. A reconstruction may have been missed, and no other thickness was tried.", "The values leave out spin–orbit coupling."], "values": {"mean_surface_energy_J_per_m2": 1.57, "work_function_eV": [3.56, 3.21], "mean_tensile_surface_stress_averaged_over_directions_N_per_m": 1.3, "outer_atoms_move_out_from_slab_middle_A": [{"Zn": 0.04}, {"Sc": -0.14}]}, "structure": {"cell": {"a": 4.623, "c": 22.758}, "sites": [["Sc", "6c", 0, 0, 0.1227], ["Sc", "6c", 0, 0, 0.3731], ["Rh", "3a", 0, 0, 0], ["Pt", "6c", 0, 0, 0.2499], ["Zn", "3b", 0, 0, 0.5]], "relaxed_in": "r²SCAN", "starting_structure": "a calculated one from the Alexandria database", "slab": {"atoms": 24, "thickness_A": 11.8, "surface_cell": {"a": 4.62, "b": 8.04, "gamma": 106.7}}}, "ground_state": {"method": "r²SCAN", "program": "dft", "energy_above_hull_meV_per_atom": 9, "magnetic_order": "none"}, "notes_on_the_results": {"notes": ["Another cut of this face gives 1.42 J/m²."]}, "run_times": {"this_property": ["The learned potential PET-OMat, first guess at the structure, which DFT may not use (8 atoms): 11 s on 4 vCPUs (AMD EPYC).", "The learned potential PET-OMat, screening and relaxations of candidate slabs, 3 runs (at most 112 atoms): from 55 s (1 face) to 4.8 min (15 faces) on 16 vCPUs, summing to 6.7 min.", "r²SCAN relaxation in a fixed cell, 7 runs (cell with vacuum): from 20 s (16 atoms, 64 k-points, 5 steps) to 4.2 min (48 atoms, 20 k-points, 5 steps) on 16 vCPUs (Intel Xeon), summing to 11 min.", "r²SCAN single point, 3 runs: from 53 s (16 atoms, 144 k-points, cell with vacuum) to 2.1 min (8 atoms, 1,428 k-points) on 4 vCPUs (Intel Xeon), summing to 4.1 min.", "r²SCAN single point, 10 runs: from 19 s (24 atoms, 84 k-points, cell with vacuum) to 4.5 min (48 atoms, 42 k-points, cell with vacuum) on 16 vCPUs, summing to 17 min.", "Together these used 9.8 vCPU-hours.", "These runs were for 7 cuts of its faces together."]}}